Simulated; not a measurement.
{"material": "amorphous Zr₇₆La₁₆Hf₈ oxide", "nominal_atomic_percent": {"Hf": 2.74, "La": 5.48, "O": 65.75, "Zr": 26.03}, "how_its_cells_were_made": "The learned potential PET-MAD-S 1.6 cooled 6 melts of about 101 atoms (starting temperature 3600 to 4300 K) at 81 to 240 K/ps, with its pressure corrected to DFT's, to 45% of their starting temperature, and then to 300 K in a few ps. VASP, in r²SCAN+rVV10 without spin, then relaxed each glass's atoms and volume at 0 K. Springs kept the hot anions from pairing. So fast a quench leaves more disorder than a real glass has, and the composition may really crystallise or unmix.", "cell": "Number 4 of 6. One cell's values scatter about the glass's.", "atoms_in_the_cell": {"Hf": 3, "La": 6, "O": 67, "Zr": 26}, "structure": {"method": "A learned potential's quench, last relaxed in r²SCAN+rVV10 by our DFT code.", "cubic_cell_side_angstrom": 11.035, "positions_angstrom": {"Hf": [[7.33, 1.03, 10.13], [10.14, 3.74, 6.05], [8.49, 0.53, 6.86]], "La": [[3.01, 0.73, 3.61], [0.49, 9.81, 8.88], [3.5, 1.18, 10.38], [8.71, 7.71, 6.99], [0.31, 6.8, 0.93], [8.75, 5.66, 3.67]], "O": [[4.81, 5.68, 2.08], [5.15, 2.62, 3.35], [9.44, 0.69, 10.23], [10.5, 5.79, 5.56], [10.41, 9.02, 10.8], [7.55, 7.15, 1.11], [2.7, 9.29, 8.22], [7.39, 3.78, 2.75], [10.46, 9.78, 4.26], [2.53, 7.05, 1.72], [6.95, 10.02, 11.0], [8.12, 3.84, 5.41], [4.53, 10.52, 6.48], [5.73, 3.16, 5.99], [2.82, 8.93, 3.48], [10.26, 10.62, 6.94], [10.3, 3.71, 4.01], [4.06, 5.87, 10.32], [8.94, 5.15, 7.66], [0.56, 4.35, 7.51], [0.62, 2.34, 5.85], [4.62, 8.16, 5.07], [7.29, 0.84, 2.9], [4.68, 5.56, 4.71], [1.39, 4.6, 1.4], [2.03, 8.48, 10.55], [0.54, 0.98, 3.13], [6.12, 8.43, 7.15], [1.92, 10.65, 5.43], [2.68, 4.46, 6.24], [0.95, 9.47, 1.94], [4.03, 3.14, 0.56], [3.78, 10.86, 1.4], [1.5, 5.93, 9.78], [10.91, 2.09, 0.97], [1.19, 8.2, 5.88], [8.07, 9.69, 5.66], [9.12, 1.08, 4.85], [0.95, 1.26, 8.3], [6.67, 0.79, 5.82], [5.02, 10.77, 3.78], [9.83, 4.86, 1.69], [6.97, 9.27, 3.34], [3.3, 6.99, 7.18], [6.09, 5.4, 7.78], [7.84, 8.2, 9.24], [4.85, 8.19, 10.03], [6.71, 2.25, 8.47], [7.75, 2.71, 0.16], [1.8, 3.12, 9.84], [10.46, 7.26, 3.02], [7.3, 6.7, 5.44], [6.52, 4.87, 0.19], [9.51, 6.35, 10.43], [4.88, 8.41, 1.77], [3.43, 1.94, 5.87], [9.1, 10.1, 1.7], [7.68, 10.73, 8.45], [2.39, 3.09, 3.49], [9.95, 3.81, 9.91], [3.8, 2.38, 8.36], [1.18, 0.25, 10.72], [10.93, 7.31, 7.96], [2.06, 6.43, 4.3], [5.24, 0.18, 9.07], [9.13, 2.4, 7.33], [5.83, 1.2, 0.6]], "Zr": [[5.96, 3.18, 1.33], [5.58, 6.68, 0.57], [2.69, 4.51, 10.98], [8.6, 10.41, 3.64], [0.84, 8.39, 3.84], [2.86, 9.02, 1.27], [5.83, 10.48, 1.95], [7.04, 2.41, 4.26], [7.29, 3.88, 7.36], [2.03, 2.77, 7.4], [8.49, 8.6, 0.07], [3.84, 6.98, 3.36], [5.06, 1.38, 7.17], [0.12, 0.45, 5.27], [10.95, 2.05, 9.91], [10.59, 5.56, 8.88], [3.89, 3.67, 4.77], [3.03, 9.09, 6.28], [6.12, 9.35, 8.96], [8.6, 4.62, 0.23], [3.07, 7.35, 9.25], [1.38, 6.13, 6.18], [0.5, 3.18, 2.6], [6.03, 9.71, 5.23], [10.85, 10.99, 1.17], [5.49, 6.56, 6.31]]}}, "density": {"method": "The volume that VASP's r²SCAN+rVV10 gave after the learned potential's quench.", "known_error": "It was 4% from the measured density (root mean square) in 45 oxide glasses and dense films.", "g_per_cm3": 5.95}, "thermal_conductivity": {"method": "Calculated by the harmonic theory of Allen and Feldman, in r²SCAN+rVV10 without spin, by our plane-wave PAW DFT code. That relaxed the cell's atoms again at its volume, to 0.003 eV/Å, and found its force constants by perturbation theory, at 500 eV and Γ. They were interpolated to 4×4×4 wavevectors, with the long-ranged forces of the Born charges. A mode's diffusivity sums its couplings to the others by the heat flux, and we gave that sum's delta function a Gaussian's standard deviation of 1.1 meV, which is four spacings of the lower half of the modes. The modes have Bose–Einstein statistics, and the structure is frozen at every temperature. Anharmonicity, the long free paths of sound waves, any electrons' heat and a film's interfaces are left out.", "known_error": "It usually reads low, and it failed its check on films. For about 55 bulk oxide glasses at room temperature, it gave a median 0.8 of the measured value, and 0.65 to 1.1 for eight in ten. About a quarter of those were measured as diffusivities, which we multiplied by our own heat capacities. For 19 oxide and nitride films the median was 0.8 too, but that range was 0.5 to 1.6, and it predicted the changes between one laboratory's films no better than assuming none. In–Zn and In–Ga–Zn oxides read 0.45 to 0.75, and no oxide of Hf or Zr could be checked. Other temperatures are nearly unchecked, and the cold values can be much lower still, as Si₃N₄'s was at 100 K.", "cautions": ["Some of these results are doubtful; see the notes after them."], "at_300_k_w_per_m_k": 0.918, "along_x_y_and_z_at_300_k_w_per_m_k": [1.0, 0.853, 0.9], "by_temperature_w_per_m_k": {"100 K": 0.46, "150 K": 0.641, "200 K": 0.768, "250 K": 0.856, "300 K": 0.918, "400 K": 0.993, "500 K": 1.03, "600 K": 1.06}, "notes_on_the_results": {"cautions": ["In this cell, some interpolated modes away from Γ are imaginary, and are left out."]}}, "dielectric_response": {"method": "Perturbation theory in r²SCAN+rVV10 by our DFT code, on a shifted 2×2×2 mesh, with the ions' part from the harmonic modes at Γ. One soft mode can dominate that part in a cell.", "known_error": "These weren't themselves checked against measurements. In 356 oxide cells both constants were a median 2% above those of a method in VASP, whose static constant erred by about 25% against measured oxides. That one was 1.6 to 1.8 times too high for five of nine films with much La or Zr, and only 0.4 to 0.6 of the four highest measured constants, those of Nb₂O₅, SrTa₂O₆, LaLuO₃ and a bismuth borate.", "electronic_dielectric_constant": 4.56, "static_dielectric_constant": 25.3, "mean_born_charges_e": {"Hf": 4.93, "La": 4.32, "O": -2.58, "Zr": 5.09}}, "notes_on_the_results": {"remarks": ["1 of the 6 melts showed Bragg peaks at first, and ended amorphous only when cooled again, faster."]}, "run_times": ["r²SCAN+rVV10 relaxation, perturbation theory with a field and Allen–Feldman sums in our DFT code (102 atoms): 802 s on 16 vCPUs (AMD EPYC)."]}